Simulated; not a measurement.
{"formula": "CaGa2As2", "space_group": "R-3m", "property": "point defect", "of": {"defect": "interstitial H"}, "method": {"name": "DD-RSH-CAM supercell at one k-point, with the atoms held where r²SCAN left them after a search in PBEsol, and corrected for its size", "program": "VASP 6.6.1, with our DFT code for the band gap and the permittivities, and pydefect 0.10.1 for the correction", "known_error": "Hydrogen's levels were 0.13 eV from measured ones on average in eight semiconductors."}, "notes": ["A shallow level's depth isn't the hybrid's own, since the model takes its mass and permittivity from the study in r²SCAN."], "caution": "Some of these results are doubtful; see the notes after them.", "values": {"host_band_gap_eV": 0.38, "stable_charges": [0, -1], "transition_levels": [{"charges": "0/-1", "above_valence_band_eV": 0.0, "below_conduction_band_eV": 0.38, "kind": "shallow acceptor"}]}, "structure": {"cell": {"a": 3.987, "c": 24.966}, "sites": [["Ca", "3a", 0, 0, 0], ["Ga", "6c", 0, 0, 0.4513], ["As", "6c", 0, 0, 0.2564]], "relaxed_in": "r²SCAN", "starting_structure": "a calculated one from the Materials Project"}, "ground_state": {"method": "r²SCAN", "program": "our DFT code", "energy_above_hull_meV_per_atom": 0, "magnetic_order": "none"}, "notes_on_the_results": {"notes": ["Those differ slightly, which adds to the error of any difference between the runs, and can by itself fail a check.", "Charges from +1 to −1 were calculated, in a supercell of 50 atoms whose images lie 10.3 Å apart. There, at one mean-value k-point, away from Γ, VASP relaxed twelve defect structures with PBEsol, and then, with r²SCAN, the best at each charge that the defect held. A relaxation stops, often at its first step in the second functional, once it is predicted to gain under 4 meV more in the first or 8 meV in the second, and that gain is counted. One that runs out of steps may have up to 50 meV left. The size correction (after Kumagai and Oba) uses a static permittivity of 16.5 to 19.5 by axis, from our DFT code's perturbation theory with r²SCAN. That functional gives this crystal a direct gap of only 0.23 eV, so the permittivity is a rough one, from a coarse k-mesh that avoids the points of high symmetry.", "VASP then ran DD-RSH-CAM on two of the defect's structures and on the perfect cell, with the atoms held. Those are the states that were stable in r²SCAN or might become so, and the hybrid hasn't tested any other charge. The valence-band top is the perfect cell's highest level, moved by r²SCAN's step from its k-point to the true top, and the gap of 0.4 eV is DD-RSH-CAM's by our DFT code. DD-RSH-CAM's share of exact exchange falls from 100% at short range to 8% at long range, which is the inverse of the crystal's electronic permittivity, and is half way between at 0.4 Å.", "As the Fermi level rises through the gap, the defect's charge goes from 0 to −1. (0/−1) is shallow: no deeper state of its hole was found, and a hydrogen-like model with a calculated band mass of 0.13 free-electron masses binds it by under 0.01 eV. No positive state was found to be stable in the gap.", "Counting from the valence-band top, the study from r²SCAN's energies, in HSE06's gap of 0.4 eV, has (0/−1) shallow, under 0.01 eV from the valence-band top by a hydrogen-like model.", "At a charge of −1, it has 3 Ca at 2.16 Å and 1 Ga at 2.33 Å.", "Only its likeliest places were calculated, so a lower one may have been missed. With so narrow a gap in r²SCAN the bands are far from parabolic, so the band mass is rough, and so is a shallow level's depth. Only the nearest neighbours are listed, so longer bonds may be left out.", "Another form of this crystal is 2 meV per atom lower, so this one may be unstable to a distortion that this supercell can't hold.", "The remaining notes are on the crystal's structure and ground state.", "In r²SCAN, a gap as narrow as this crystal's is often half the real one, or less."]}, "run_times": {"this_property": ["Our DFT code, r²SCAN DFPT permittivity and Born charges with their ground state (5 atoms, 392 k-points, further k-points of its own for the field's response): 47 s on 16 vCPUs (AMD EPYC).", "Our DFT code, RPA@r²SCAN dielectric matrix at one q-point with its ground state (5 atoms, 4 k-points, 1,029 empty bands, 150 eV screening cutoff): 9 s on 16 vCPUs (AMD EPYC).", "Our DFT code, DD-RSH-CAM single point (5 atoms, 196 k-points): 32 s on 16 vCPUs (AMD EPYC).", "Our DFT code, DD-RSH-CAM's screened stand-in single point with band energies, 2 runs (5 atoms, 196 k-points, bands at 3 k-points): 56 to 62 s each on 16 vCPUs (AMD EPYC).", "Our DFT code, r²SCAN single point (5 atoms, 100 k-points): 5 s on 4 vCPUs (Intel Xeon 6975P-C).", "Our DFT code, HSE06 single point with band energies, 2 runs (5 atoms, 196 k-points, bands at 3 k-points): 32 to 47 s each on 16 vCPUs (AMD EPYC).", "Our DFT code, r²SCAN single point with band energies (5 atoms, 200 k-points, bands at 4 k-points): 8 s on 4 vCPUs (AMD EPYC 9R45).", "Our DFT code, r²SCAN DFPT permittivity and Born charges with their ground state (5 atoms, 100 k-points): 3.2 min on 4 vCPUs (Intel Xeon 6975P-C).", "Our DFT code, r²SCAN DFPT Γ-point phonons with their ground state (5 atoms, 100 k-points): 12 min on 4 vCPUs (AMD EPYC 7R32).", "pydefect, finite-size charge corrections, 13 runs: 2 to 3 s each on 4 vCPUs, summing to 29 s.", "Its runs, timed or not, include those on the perfect crystal, and the semilocal search for the defect's structures."]}}